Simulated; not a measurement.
{"film": "amorphous In–Ga–Zn oxide (In:Ga:Zn = 3:2:1)", "defect": "one N in place of an O", "series": "N atoms in place of O in amorphous In–Ga–Zn oxide (In:Ga:Zn = 3:2:1), from site to site", "method": "Plane-wave PAW DFT in our DFT code, at the one k-point (¼, ¼, ¼) and at the film's own fixed lattice. r²SCAN found the structures, with the middle of a smooth cutoff at 330 eV in the searches and then at 540 eV. HSE06, DD-PBE0 and HISS are single points at those structures, at 510 eV. DD-PBE0 has 1/ε∞ = 0.267 of exact exchange, by the film's calculated ε∞, and HISS is a double range-separated hybrid. An even number of electrons was relaxed without spin, and then tested for a lower magnetic state in r²SCAN, but not in the hybrids. \"HSE06, relaxed\" is no single point, but has each structure converged again in HSE06. At each charge DFT relaxed starting structures about the site. Where a first round of those gave a form of the wanted sort, with an even number of electrons, a learned potential proposed more. The lowest form of that sort was taken, which needn't be the lowest in the cell. Where hops were searched, it then settled, step by step, into any lower minimum that it reaches with its charge kept, either over less than 0.2 eV or, if that minimum is no hop away, by a way no higher than its lowest hop. The film wasn't annealed about it. At −1 it's the ion N³⁻ at the chosen O's site, or within 2.5 Å of it. At 0 that N has one hole, and at +1 it's bonded to a neighbouring O, wherever the two then lie. A lone N with two holes, or one that is bonded to several O, wasn't searched. A single hole counts as trapped if two atoms have at least 0.45 of its spin in r²SCAN, by Hirshfeld's moments. r²SCAN tends to spread a hole, and to distort the film too little about it. It may find none where a hybrid would, and the hybrids' single points may bind one too weakly. That, or a missed form, would make the correlation energy U too low. A formation energy has the Fermi level at the same method's conduction edge, counts N from ½N₂ and O from ½O₂ at rest, and has Kumagai and Oba's correction for a charge's images. A level (q/q′) is the Fermi level at which those charges' lowest forms tie. Unless they say otherwise, levels are counted from the same method's conduction edge in the perfect cell, with its atoms at rest, so a positive one is in the band. The valence edge is that cell's highest filled level, and a level under it means that the holes would rather be in the band. Two charges' forms may lie at different places, and what is calculated from both then includes the energy of that move. The edges are from a 2×2×2 mesh through Γ. Electrons that spread over more than a quarter of the atoms are the band's, and give no value. Atoms' charges and spins, lengths and harmonic wavenumbers are r²SCAN's, the last with all but the defect's own atoms held. A free energy adds the ideal gases, those atoms' modes and an O₂'s spin states, less the chosen O's three modes for each O of the film that those atoms include or replace, and no other change in the film's vibrations or edges. To see whether the glass itself had relaxed, each of r²SCAN's forms was undone and relaxed, which can miss a gain. A form one hop away wasn't, and may include one. It's the end of a hop that was recorded, and others may end lower. In, Ga and Zn count as bonded to O, F or N within 2.65, 2.35 and 2.5 Å, and to Cl within 0.35 more. Two anions are bonded within 2.1 Å, or 2.3 with Cl. A metal's count of O leaves out an added O₂. Its bond to O is broken or made if it passes that length by 0.15 Å on both sides. Coordinates are in Å from the middle of the defect's anions, or from the O that has most of a lone hole, as are a form's distances to the chosen site and to other forms. The film's change leaves out any atom that is added or taken out, with its bonds.", "film's_making": "The film is modelled by 8 cubic, periodic and stoichiometric cells of 174 atoms, with no surface and no hydrogen of their own. A learned potential cooled each from a melt, at 10 K/ps from 1,900 to 700 K, at no pressure. r²SCAN relaxed the cells to zero pressure, though a cube keeps a shear stress of about 1 GPa, and aged them: it put a vacancy (neutral, and +2) or a proton at each O, or a hydride beside each metal atom, relaxed, undid that and relaxed again, and kept any form that was over 0.04 eV lower with no O–O or metal–metal bond. A wider search can still find lower ones. A sputtered or ALD film isn't made so, and its structure may differ.", "known_errors": "At 30 sites of ten such defects in three compositions, r²SCAN's search was repeated with up to twice the starts and other random shakes. Of their 55 forms, 51 kept their energy within 0.05 eV. The other four differed by 0.3 to 0.5 eV (20 to 35% of r²SCAN's mean gap), two each way, so a search can miss a lower form. In cells four times as large, relaxed again in r²SCAN at the lower cutoff and with no new search, 55 formation energies moved by 0.13 eV, and 39 levels by 0.12 (root mean squares; both about 9% of that gap). Those of charged added O, of two holes and of two trapped electrons moved by up to 0.5. At the same structures, 16 r²SCAN levels differed in VASP by 0.04 eV, and 47 formation energies by 0.08 (root mean squares; 3 and 6% of that gap). From each method's conduction edge, 27 two-electron levels of added O, and of N, F or Cl in an O's place, lay on average 0.60 eV higher in r²SCAN than in the RPA with G₀W₀'s edge, and 0.42 higher in HSE06 (20 and 14% of G₀W₀'s gap). DD-PBE0's and HISS's differed from the RPA's by 2 and 4% of it (root mean squares).", "lab_check": "No energy or level of this defect in an amorphous film was compared with a measurement, so those and their trends with composition are unchecked. In crystals, the enthalpies of making Zn₃N₂, GaN and InN from their metals' oxides and N₂, with O₂ given off, were compared with measured ones, at 298 K and with r²SCAN's harmonic modes. HSE06's were 8% too low (0.39 eV for each N; a root mean square), which misses our bar of 0.2 eV, DD-PBE0's 8%, r²SCAN's 6% and HISS's 3%. HSE06's changes between metals were off by 22% of the measured changes, within our bar of 50%. In crystalline ZnO, the (0/−1) level's depth under the conduction edge was compared with a measured optical threshold. HSE06's was 45% too shallow (0.95 eV), which misses our bar of 0.3 eV, r²SCAN's 72%, DD-PBE0's 30% and HISS's 27%, though a threshold can overstate a level's depth. There HSE06 puts most of the neutral form's hole on N, as is observed. The level's change between oxides is unchecked. HSE06's gap of amorphous InGaZnO₄ is 21% under measured ones, and DD-PBE0's and HISS's are 8 to 9% over.", "cell": {"atoms": "In36 Ga24 Zn12 O102", "side_Å": 13.07, "film's_density_g/cm³": 6.15}, "site": "cell 1, site 159 (In2Ga2), an O that was chosen at random, apart from its cell's others", "that_O_in_the_perfect_film": {"its_metals_(and_how_many_O_each_has)": "Ga at 1.98 Å (5 O), Ga at 2.11 Å (5 O), In at 2.12 Å (5 O), In at 2.19 Å (6 O)", "Bader_charge_e": -1.3, "electron's_potential_energy_over_the_mean_at_O_eV": -0.21, "atoms_within_3.5_Å_of_it_xyz": "O 0.00 0.00 0.00; Ga 1.60 1.09 0.45; Ga 0.80 -1.53 1.22; In -0.34 -1.03 -1.82; In -1.32 1.70 -0.39; O 1.64 -0.02 2.04; O 0.22 -2.64 -0.25; O 0.52 2.59 0.55; O 2.34 0.62 -1.27; O -1.14 0.95 -2.49; O -0.70 -1.88 2.22; O -2.62 -1.57 -0.55; In -1.74 -2.93 0.71"}, "cell's_gap_eV": {"r²SCAN": 1.32, "HSE06": 2.41, "DD-PBE0": 3.26, "HISS": 3.31, "HSE06, relaxed": 2.5}, "calculated_static_permittivity_in_the_correction": 14.0, "charges": [{"charge": "+1", "starting_structures": "29", "it_is": "N bonded to an O", "bonds": ["O–N at 1.547 Å"], "its_anions": [{"atom": "O", "its_metals_(and_how_many_O_each_has)": "In at 2.11 Å (5 O), In at 2.14 Å (5 O)", "Bader_charge_e": -0.91}, {"atom": "N", "its_metals_(and_how_many_O_each_has)": "In at 2.13 Å (4 O), In at 2.15 Å (5 O)", "Bader_charge_e": -0.83}], "from_the_chosen_site_Å": 1.63, "film's_change": {"furthest_move": "O by 0.84 Å", "move_over_0.5_Å": "1 O and 1 Zn", "bonds_broken": "1 Zn–O"}, "atoms_within_3.5_Å_xyz": "O -0.65 -0.41 -0.04; N 0.65 0.41 0.04; In 1.23 -0.14 -1.93; In -0.13 -2.28 0.81; In 0.07 2.43 -0.42; In -2.38 0.68 0.58; O 1.79 -2.02 -0.18; Ga 2.33 -0.95 1.26; O 0.93 -1.33 2.40; O -2.03 2.16 -0.85; O 0.30 1.74 -2.67; O -1.73 0.95 2.66; O 0.08 -1.54 -2.97; Zn -0.12 -0.07 3.39", "its_own_atoms'_wavenumbers_cm⁻¹": [724, 603, 512, 476, 306, 203], "highest_filled_Kohn–Sham_level,_where_it's_over_the_valence_edge_and_lies_at_the_defect,_from_the_conduction_edge_eV": {"r²SCAN": -1.09, "HSE06": -2.03, "DD-PBE0": -2.87, "HISS": -2.9, "HSE06, relaxed": -1.93}, "formation_energy_eV": {"r²SCAN": 5.82, "HSE06": 5.95, "DD-PBE0": 6.35, "HISS": 6.62, "HSE06, relaxed": 5.98}, "of_which_the_images'_correction_in_r²SCAN_eV": 0.09, "to_add_for_a_free_energy_eV": {"against": "1 bar of N₂ and 0.2 bar of O₂", "100 °C": -0.08}}, {"charge": "0", "starting_structures": "8, of which 1 shared their charge with a band, or had no bond to hold it", "its_anions": [{"atom": "N", "its_metals_(and_how_many_O_each_has)": "Ga at 2.03 Å (4 O), In at 2.12 Å (5 O), Ga at 2.15 Å (4 O), In at 2.19 Å (5 O)", "Bader_charge_e": -1.19, "spin": 0.7}], "atoms_with_at_least_0.1_of_the_hole's_spin": [{"atom": "N", "its_metals_(and_how_many_O_each_has)": "Ga at 2.03 Å (4 O), In at 2.12 Å (5 O), Ga at 2.15 Å (4 O), In at 2.19 Å (5 O)", "Bader_charge_e": -1.19, "spin": 0.7, "is_the_defect's_own_atom": true}], "from_the_chosen_site_Å": 0.07, "film's_change": {"furthest_move": "O by 0.21 Å"}, "atoms_within_3.5_Å_xyz": "N 0.00 0.00 0.00; Ga 1.58 1.12 0.60; In -0.45 -1.06 -1.79; Ga 0.83 -1.54 1.24; In -1.35 1.70 -0.33; O 2.29 0.66 -1.15; O 1.63 -0.02 2.17; O 0.20 -2.71 -0.17; O 0.52 2.63 0.66; O -0.75 -1.72 2.17; O -1.19 0.97 -2.51; O -2.66 -1.59 -0.51", "formation_energy_eV": {"r²SCAN": 4.76, "HSE06": 4.84, "DD-PBE0": 4.85, "HISS": 4.96, "HSE06, relaxed": 4.84}}, {"charge": "−1", "starting_structures": "25", "it_is": "a nitride ion", "its_anions": [{"atom": "N", "its_metals_(and_how_many_O_each_has)": "Ga at 1.94 Å (4 O), Ga at 1.99 Å (4 O), In at 2.09 Å (4 O), In at 2.15 Å (5 O)", "Bader_charge_e": -1.56}], "from_the_chosen_site_Å": 0.03, "film's_change": {"furthest_move": "O by 0.16 Å"}, "atoms_within_3.5_Å_xyz": "N 0.00 0.00 0.00; Ga 1.54 1.10 0.42; Ga 0.71 -1.43 1.19; In -0.28 -0.96 -1.83; In -1.32 1.66 -0.35; O 1.61 0.05 2.15; O 0.18 -2.71 -0.21; O 0.54 2.68 0.59; O 2.38 0.69 -1.31; O -1.17 1.00 -2.61; O -0.72 -1.91 2.28; O -2.77 -1.65 -0.50; In -1.75 -2.93 0.72", "its_own_atoms'_wavenumbers_cm⁻¹": [661, 620, 444], "highest_filled_Kohn–Sham_level,_where_it's_over_the_valence_edge_and_lies_at_the_defect,_from_the_conduction_edge_eV": {"r²SCAN": -0.93, "HSE06": -1.84, "DD-PBE0": -2.68, "HISS": -2.65, "HSE06, relaxed": -1.91}, "formation_energy_eV": {"r²SCAN": 4.08, "HSE06": 3.8, "DD-PBE0": 3.46, "HISS": 3.61, "HSE06, relaxed": 3.76}, "of_which_the_images'_correction_in_r²SCAN_eV": 0.11, "to_add_for_a_free_energy_eV": {"against": "1 bar of N₂ and 0.2 bar of O₂", "100 °C": -0.05}}], "between_the_charges'_forms_in_r²SCAN_Å": {"+1 and 0": 1.7, "+1 and −1": 1.7, "0 and −1": 0.1}, "levels_from_the_conduction_edge_eV": {"(+1/−1)": {"r²SCAN": -0.87, "HSE06": -1.07, "DD-PBE0": -1.45, "HISS": -1.51, "HSE06, relaxed": -1.11}, "(+1/0)": {"r²SCAN": -1.06, "HSE06": -1.12, "DD-PBE0": -1.5, "HISS": -1.65, "HSE06, relaxed": -1.14}, "(0/−1)": {"r²SCAN": -0.68, "HSE06": -1.03, "DD-PBE0": -1.39, "HISS": -1.36, "HSE06, relaxed": -1.09}}, "those_levels_over_the_valence_edge_eV": {"(+1/−1)": {"r²SCAN": 0.45, "HSE06": 1.33, "DD-PBE0": 1.81, "HISS": 1.8, "HSE06, relaxed": 1.38}, "(+1/0)": {"r²SCAN": 0.26, "HSE06": 1.29, "DD-PBE0": 1.76, "HISS": 1.65, "HSE06, relaxed": 1.36}, "(0/−1)": {"r²SCAN": 0.64, "HSE06": 1.38, "DD-PBE0": 1.87, "HISS": 1.95, "HSE06, relaxed": 1.41}}, "correlation_energy_U,_the_second_electron's_level_less_the_first's_eV": {"r²SCAN": 0.38, "HSE06": 0.08, "DD-PBE0": 0.11, "HISS": 0.3, "HSE06, relaxed": 0.06}, "stablest_of_these_charges_at_the_conduction_edge,_before_any_hop": {"r²SCAN": "−1", "HSE06": "−1", "DD-PBE0": "−1", "HISS": "−1", "HSE06, relaxed": "−1"}, "those_methods_agree_on_it": true, "formation_energy_of_this_site's_bare_vacancy,_before_any_settling_elsewhere,_by_charge_eV": {"+2": {"r²SCAN": 3.42, "HSE06": 3.5, "DD-PBE0": 4.25, "HISS": 4.38}, "0": {"r²SCAN": 3.62, "HSE06": 3.38, "DD-PBE0": 3.42, "HISS": 3.76, "HSE06, relaxed": 3.37}}, "energy_of_filling_it_from_½N₂,_with_electrons_at_the_conduction_edge_eV": {"from charge 0 to −1": {"r²SCAN": 0.46, "HSE06": 0.42, "DD-PBE0": 0.03, "HISS": -0.15, "HSE06, relaxed": 0.38}, "from charge +2 to −1": {"r²SCAN": 0.66, "HSE06": 0.3, "DD-PBE0": -0.79, "HISS": -0.78}}, "note_on_the_runs": "A run of rough relaxations has up to four, with the time of all and the steps of the longest.", "run_times": ["rough r²SCAN relaxations of a search, in our DFT code, 26 runs (174 atoms): 57 to 2,261 s each on 4 vCPUs (AMD EPYC, Intel Xeon).", "relaxations with a learned potential, and not DFT, 2 runs (174 atoms): 7 to 8 s each on one shared H100.", "r²SCAN relaxation and single point, in our DFT code, 3 runs (174 atoms): 278 to 423 s each on 8 vCPUs (Intel Xeon).", "single points in HSE06, DD-PBE0, HISS, with the search for lower states, in our DFT code, 3 runs (174 atoms): 41 to 114 s each on one H100.", "HSE06 relaxation and single point, in our DFT code, 3 runs (174 atoms): 31 to 72 s each on one H100.", "r²SCAN force constants by finite differences, in our DFT code, 3 runs (174 atoms): 248 to 516 s each on 8 vCPUs (AMD EPYC, Intel Xeon).", "the molecule N₂ in each method, with its modes, in our DFT code (2 atoms): 489 s on 8 vCPUs (Intel Xeon).", "the molecule O₂ in each method, in our DFT code (2 atoms): 291 s on 8 vCPUs (AMD EPYC).", "rough r²SCAN relaxations of a search, in our DFT code (174 atoms): 8 s on one H200.", "r²SCAN relaxation and single point, in our DFT code (174 atoms): 12 s on one H200.", "single points in HSE06, DD-PBE0, HISS, with the search for lower states, in our DFT code (174 atoms): 38 s on one H200.", "HSE06 relaxation and single point, in our DFT code (174 atoms): 20 s on one H200.", "single points in r²SCAN, HSE06, DD-PBE0, HISS, with the search for lower states, in our DFT code (174 atoms): 121 s on one H200.", "single points in HSE06, with the search for lower states, in our DFT code (174 atoms): 51 s on one H200."]}